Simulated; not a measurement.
{"formula": "CaAgP", "space_group": "P-62m", "property": "orbital make-up of the electronic states", "method": {"name": "r²SCAN, with Löwdin's projections of the states", "program": "our DFT code", "known_error": "In our tests on 61 crystals, our DFT code and VASP agreed within 0.05 eV on a centre and 1 point on a share nine times in ten, but another choice of orbitals often changes a share by 10 to 60% of itself, and typically moves a centre by 0.1 eV, or by 0.3 for an early metal's d and 0.7 for a metal's p."}, "notes": ["Our DFT code projects the states on free atoms' orbitals, made orthogonal by Löwdin's method, and our own script averages over energy, so counts and shares are approximate.", "A shell's centre is the mean energy of the middle 80% of its filled states, over all its element's atoms, and its marks are the means around their 10% and 90% points. Its count includes its share of the bonds, so a formally empty shell has one too.", "Energies are from the Fermi level, and states are counted down to −12 eV, or −17 for P 3p. A shell may have gaps between its marks, so its centre is a mean and needn't be a level. Weight in a distant band can pull a mark far out, and the centre too.", "Densities of states are of both spins, and are converged to about 5%, except beside narrow peaks and in dips. Those at the Fermi level are averaged over about 0.1 eV, so beside a steep edge they take in its tail.", "The rest of the states lies in shells that aren't named, such as most elements' outer s, or in no orbital, as between the atoms. Most metals' empty p shells aren't projected on, so their neighbours' counts and shares take in part of that weight.", "The empty d shell of Ca is projected on for the shares, and not for the counts.", "The d shell of Ca is wide enough to take in part of the neighbours' states, so its weight at the Fermi level can be too high."], "caution": "The crystal's structure or ground state is in some doubt; see the notes after the results.", "values": {"filled_shells": {"Ag 4d": {"electrons_per_atom": 9.9, "centre_eV": -5.33, "lower_mark_eV": -6.1, "upper_mark_eV": -3.9}, "P 3p": {"electrons_per_atom": 4.7, "centre_eV": -3.03, "lower_mark_eV": -5.9, "upper_mark_eV": -1.4}}, "states_at_the_fermi_level_per_eV_per_atom": 0.002, "mean_states_per_eV_per_atom_in_ranges_from_the_fermi_level": {"−1.5 to 0 eV": 0.18, "−0.3 to 0 eV": 0.006, "0 to 0.3 eV": 0.002, "0 to 1.5 eV": 0.2}, "shares_at_the_fermi_level_percent": {"P 3p": 59, "Ag 4d": 14, "Ca 3d": 10, "the rest": 17}, "states_at_the_fermi_level_per_eV_per_atom_of_its_element": {"Ca 3d": 0.001, "Ag 4d": 0.001, "P 3p": 0.004}}, "structure": {"cell": {"a": 7.031, "c": 4.184}, "sites": [["Ca", "3f", 0.4119, 0, 0], ["Ag", "3g", 0.7482, 0, 0.5], ["P", "1a", 0, 0, 0], ["P", "2d", "1/3", "2/3", 0.5]], "relaxed_in": "r²SCAN", "starting_structure": "a measured one from the Crystallography Open Database"}, "ground_state": {"method": "r²SCAN", "program": "our DFT code", "energy_above_hull_meV_per_atom": 0, "magnetic_order": "none"}, "notes_on_the_results": {"notes": ["Within 1.5 eV of the Fermi level the density of states, per eV and atom and averaged over about 0.1 eV, is highest (0.70) at the upper end of that range. Within 1.5 eV of the Fermi level it is lowest (0.001) at +0.05 eV.", "The remaining notes are on the crystal's structure and ground state.", "The ground state's bands, in r²SCAN, touch or overlap only slightly, and that functional can close a real gap."]}, "run_times": {"this_property": ["Our DFT code, r²SCAN single point with density of states, 2 runs (9 atoms, 175 k-points, 1,936-point k-mesh for the density of states): 28 to 31 s each on 4 vCPUs (AMD EPYC).", "Of these, the runs added for the analysis of the shells used 1.9 vCPU-minutes.", "Of these, the runs added for the analysis of the Fermi level used 2.1 vCPU-minutes."]}}